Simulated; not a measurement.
{"step": "CH4* → CH3* + H*", "face": "Ru(0001)", "about": "Part of a network of reactions for the thermal atomic layer deposition of Ru on itself. The slab was cut from the crystal at rev-vdW-DF2's lattice (a = 2.711, c = 4.276 Å), and is 6.4 Å thick, with its lowest 50% of atoms held. In rev-vdW-DF2's tests of this slab with Cl, CO and an adatom, a finer k-mesh than the energies' moved an energy of adsorption by up to 0.01 eV (0.5%), a wider cell (where the site was the same) by 0.01 eV (0.6%), and more held layers by 0.07 eV (3.3%), where the percentages are of those energies' mean size.", "method": "Plane-wave PAW DFT in our DFT code. rev-vdW-DF2 made the structures and vibrations, from starts that learned potentials proposed, and r²SCAN+rVV10, optB88-vdW and RPBE are single points on those structures. optB88-vdW is close kin to rev-vdW-DF2, so their agreement shows little, and RPBE has no dispersion, so it binds large fragments too weakly. A star marks what is adsorbed. Each fragment is alone in its cell on a clean face, where a film that grows is crowded and rough. Energies are electronic, with no zero-point energy unless they say so. The slab is Ru64, with its lowest 32 atoms held, in a cell of 1.02 nm² by 22.5 Å, with a dipole correction. Its k-mesh is 2×2 shifted for structures and 3×3 shifted for energies, which are extrapolated from a Gaussian smearing of 0.2 eV. Each energy had a search for lower electronic states. rev-vdW-DF2's also tested for a magnet, and the other methods have spin only where it found one. Wavenumbers are with the slab held still, so by the reduced mass the stretch of a bond to one of its atoms is too low, by up to about half where that atom is much the lighter. Reactants and products are each at their lowest found, and apart, from runs that aren't among those timed here. Free molecules and solids were relaxed in rev-vdW-DF2 too, in cells and meshes of their own, and each method has one cutoff for them and the slab. Atoms count as bonded within 1.22 times the sum of their covalent radii plus 0.1 Å, and hollows of different stacking aren't told apart.", "search": "The learned potential PET-MAD began 18 scans and 40 guesses with the bonds half made, and refined the lowest, which it also tried at 24 other places. Another learned potential climbed from 32 copies of the lowest tops. DFT tried 1 of the lowest paths, and a lower one may exist. Moves between sites and conformers are taken to be faster than the step. One calculator jumped between all these structures, which is the likely cause of any warning on its trajectory's energy.", "known_errors": ["Against 15 barriers of small molecules on Ru, Rh, Ir and NiAl, derived from measurements (three are those of functionals that match molecular beams, one of them RPBE), the mean absolute error was 0.41 eV (46% of the mean size) in rev-vdW-DF2, 0.50 (55%) in r²SCAN+rVV10, 0.35 (39%) in optB88-vdW and 0.16 (18%) in RPBE. On average rev-vdW-DF2 put the 7 from the gas 0.56 eV (77%) too low, the 5 splittings on the surface 0.29 eV (31%) too low and the 3 recombinations 0.28 eV (22%) too high. In rev-vdW-DF2, 29 differences between them of over 0.2 eV (0.87 on average) were 58% off, and 86% had the right sign. So rev-vdW-DF2 missed our pass mark (0.2 eV and 25%, with differences under 50% off and 85% right in sign). RPBE met it. Trends between faces are barely tested. No measured case had a halogen, a precursor or a large ligand, or was on Mo or a silicide.", "A random 162 steps were searched again on PET-MAD alone, about three times as hard and from another seed. In rev-vdW-DF2 its top was over 0.1 eV lower (about 14% of a typical barrier) in 24, and that much higher in 11. Only 10 of the lower ones were converged saddles that lead to the products, and those were at most 0.5 eV lower.", "As a test of the program alone, VASP made r²SCAN+rVV10 single points on the same structures for 1099 steps of smaller fragments without spin. Its barriers differed from our DFT code's by a mean 0.004 eV (0.6% of their mean size), and by at most 0.03."], "outcome": "The top is a saddle that was converged on DFT's forces, with a negative curvature along its mode. DFT relaxations from its two sides gave the structures before and after it. Those could stop at 0.05 eV/Å, so either may be a shelf and no true minimum.", "top_above_the_reactants_eV": {"rev-vdW-DF2": 0.64, "r²SCAN+rVV10": 0.61, "optB88-vdW": 0.75, "RPBE": 0.97, "range": "0.36 eV, 48% of their mean size (0.14 eV without RPBE)"}, "top_above_the_free_molecule_eV": {"rev-vdW-DF2": 0.52, "r²SCAN+rVV10": 0.43, "optB88-vdW": 0.59, "RPBE": 1.08, "range": "0.65 eV, 99% of their mean size (0.16 eV without RPBE)", "signs": "agree"}, "reaction_energy_eV": {"rev-vdW-DF2": -0.52, "r²SCAN+rVV10": -0.67, "optB88-vdW": -0.31, "RPBE": 0.01, "range": "0.68 eV, 180% of their mean size (0.36 eV without RPBE)", "signs": "too near zero to tell"}, "rates": {"about": "By transition-state theory, at kT/h over the highest in free energy of the top and the two sides, with no tunnelling, diffusion or count of equivalent paths. Where two fragments meet, a constant is per site, and is to be multiplied by both coverages. The adsorbate's atoms vibrate harmonically on a rigid slab, with imaginary modes and those under 50 cm⁻¹ raised to that, which understates the entropy of what is loosely bound.", "°C": [200, 300, 400], "forward": {"rev-vdW-DF2_zero_point_change_to_the_top_eV": -0.14, "rev-vdW-DF2_prefactor_over_the_top_at_300_°C_per_s": "1.2e+11", "log10_rate_constant_per_s": {"rev-vdW-DF2": [5.7, 6.7, 7.3], "r²SCAN+rVV10": [6.1, 6.9, 7.6], "optB88-vdW": [4.6, 5.7, 6.5], "RPBE": [2.2, 3.8, 4.9], "range": [3.9, 3.1, 2.7], "range_without_RPBE": [1.5, 1.2, 1.1]}}, "backward": {"rev-vdW-DF2_zero_point_change_to_the_top_eV": 0.01, "rev-vdW-DF2_prefactor_over_the_top_at_300_°C_per_s": "2.9e+14", "log10_rate_constant_per_s": {"rev-vdW-DF2": [1.8, 4.1, 5.7], "r²SCAN+rVV10": [0.6, 3.1, 4.8], "optB88-vdW": [2.9, 5.0, 6.5], "RPBE": [4.0, 5.9, 7.2], "range": [3.4, 2.8, 2.4], "range_without_RPBE": [2.3, 1.9, 1.7]}}, "from_the_gas": {"about": "Of an ideal gas that is trapped at every collision, and then either leaves or takes this step, on 15 sites a nm².", "collisions_per_site_and_s_at_10_Pa": [20000.0, 18000.0, 17000.0], "log10_chance_per_collision": {"rev-vdW-DF2": [-5.6, -4.7, -4.1], "r²SCAN+rVV10": [-4.7, -4.0, -3.5], "optB88-vdW": [-6.4, -5.3, -4.6], "RPBE": [-11.6, -9.7, -8.3], "range": [6.9, 5.7, 4.8], "range_without_RPBE": [1.7, 1.3, 1.1]}}}, "in_rev-vdW-DF2": {"apart": {"CH4*": "no bond to the slab", "CH3*": "C to 3 Ru", "H*": "H to 3 Ru"}, "along_the_path": {"before": {"eV_against_the_top_on_the_structures_mesh": -0.65, "parting_C1–H2_Å": 1.12, "bonded": "no bond to the slab"}, "top": {"eV_against_the_top_on_the_structures_mesh": 0.0, "parting_C1–H2_Å": 1.56, "bonded": "C to 1 Ru; H to 1 Ru"}, "after": {"eV_against_the_top_on_the_structures_mesh": -1.06, "parting_C1–H2_Å": 3.3, "bonded": "C to 3 Ru; H to 3 Ru"}}, "at_the_top": {"bonds_to_the_slab_Å": {"C1–Ru(s)": [2.28], "H2–Ru(s)": [1.7]}, "own_bonds_Å": {"C1–H3": 1.1, "C1–H4": 1.1, "C1–H5": 1.1}, "bader_charge_e": -0.15, "bader_charges_e": {"C1": -0.2, "H2": -0.04, "H3": 0.03, "H4": 0.04, "H5": 0.03}, "work_function_eV": {"clean": 5.3, "with_it": 5.0}, "d_band_centre_of_the_bonded_atoms_when_clean_eV": -1.46, "largest_move_of_a_slab_atom_Å": 0.08, "wavenumbers_cm-1": "978i 56 93 102 181 380 731 829 1162 1385 1393 1673 2930 3018 3047", "structure_Å": "C1 0.00 0.00 2.36; H2 -0.03 -1.15 1.31; H3 -0.90 -0.39 2.85; H4 0.01 1.10 2.43; H5 0.90 -0.40 2.84; Ru(s) -0.01 0.01 0.08"}}, "notes": ["In RPBE the reactant lies above the free molecule at this structure, so that method's rates here mean little.", "No barrier was sought between the gas and its adsorbed state."], "run_times": ["a search for a fragment's poses with the learned potential PET-MAD (69 atoms): 65 s on 16 vCPUs (AMD EPYC).", "a search for a step's saddles with the learned potential PET-MAD (69 atoms): 286 s on 16 vCPUs (AMD EPYC).", "rev-vdW-DF2 search for a saddle and its ends in our DFT code, with the learned potential PET-MAD choosing the steps (69 atoms): 514 s on 16 vCPUs (AMD EPYC).", "rev-vdW-DF2 relaxation of a slab in our DFT code (64 atoms): 29 s on 16 vCPUs (AMD EPYC).", "rev-vdW-DF2 single point on a slab in our DFT code, with a search for lower electronic states, 3 runs (64 to 69 atoms): 16 to 310 s each on 16 vCPUs (AMD EPYC).", "r²SCAN+rVV10 single point on a slab in our DFT code, with a search for lower electronic states, 2 runs (64 to 69 atoms): 127 to 130 s each on 16 vCPUs (AMD EPYC).", "optB88-vdW single point on a slab in our DFT code, with a search for lower electronic states, 2 runs (64 to 69 atoms): 32 to 42 s each on 16 vCPUs (AMD EPYC).", "RPBE single point on a slab in our DFT code, with a search for lower electronic states, 2 runs (64 to 69 atoms): 24 to 28 s each on 16 vCPUs (AMD EPYC).", "searches for saddles and their ends with a learned potential, and not DFT (69 atoms): 13 s on one shared H100.", "rev-vdW-DF2 force constants of an adsorbate by finite differences in our DFT code (69 atoms): 329 s on 16 vCPUs (AMD EPYC)."]}